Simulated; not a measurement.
{"formula": "Cs2IrS2", "space_group": "Immm", "property": "magnetic ground state among collinear orders", "method": {"name": "r²SCAN+rVV10", "program": "dft", "known_error": "On metals with no moment on V to Ni or in an f shell in our tests, it told rightly whether a magnet has a net moment or is an antiferromagnet in 4 of 7, gave moments to 7 of 18 that have no magnetic order, and made weak magnets' moments several times too large. Its competing phases and elements may have used any of our builds. Put on one zero, their energies agreed within 0.13 meV per atom in nine of ten, but about one magnetic run in fifty ended in another state."}, "notes": ["The moments are spins alone, and a site's is that within a sphere whose radius is about 0.4 of its atom's shortest bond.", "The values leave out spin–orbit coupling."], "caution": "Some of these results are doubtful; see the notes after them.", "values": {"magnetic_order": "antiferromagnetic", "kind_of_order_is_decided_in_this_method": false, "net_moment_μB_per_formula_unit": 0.0, "site_moments_μB": {"Ir": [0.08, -0.08]}, "list_of_orders": [{"order": "parallel spins (0.2 μB on Ir)", "energy_meV_per_magnetic_atom": 0}, {"order": "the ground state's order (spins opposed in all of the Ir–Ir pairs at 6.63 Å)", "energy_meV_per_magnetic_atom": 0.0}, {"order": "spins opposed in half of the Ir–Ir pairs at 6.63 Å (0.3 μB on Ir)", "energy_meV_per_magnetic_atom": 1.5}, {"order": "no moments", "energy_meV_per_magnetic_atom": 5.3}]}, "structure": {"cell": {"a": 3.677, "b": 7.398, "c": 10.368}, "sites": [["Cs", "4i", 0, 0, 0.312], ["Ir", "2b", 0, 0.5, 0.5], ["S", "4g", 0, 0.1971, 0]], "relaxed_in": "r²SCAN+rVV10", "starting_structure": "a calculated one from the Alexandria database"}, "ground_state": {"method": "r²SCAN+rVV10", "program": "dft", "energy_above_hull_meV_per_atom": 50}, "notes_on_the_results": {"notes": ["By their coarse meshes of k-points, the list's energies can be several meV off.", "The magnetic order is undecided, since the lowest states are too close to rank with confidence. One of them has a net moment of 0.6 μB per formula unit, and the values are for another. Spins are parallel out to 3.68 Å, and opposed in all of the Ir–Ir pairs at 6.63 Å and in none at 7.35 Å. The spins form alternating (001) layers, 5.2 Å apart. DFT often gives a metal weak moments that the real one lacks, so this one's may not be real.", "This is the lowest state found from six collinear starts. The list's distances and energies, per Ir, are from rougher runs with fewer k-points, on the structure relaxed from parallel spins. With the full k-points, and relaxed only where that promised a gain, this state lies 0.8 meV per Ir below parallel spins. Relaxing this order promised next to no gain, so its structure is the one to which the parallel start relaxed."]}}